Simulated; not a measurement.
{"formula": "Ta3W4Mo2", "space_group": "P-3m1", "property": "plasma frequency and Fermi velocity", "method": {"name": "r²SCAN", "program": "The DFT code and BoltzTraP2 26.3.1", "known_error": "In our tests on 28 metals, its plasma frequencies missed the measured ones by 13% in the median and were mostly too high, most of all in the magnets Fe and FeSn, at 1.7 and 2.6 times the measured."}, "notes": ["BoltzTraP2 interpolated the bands from 3480 irreducible k-points. The sums over the Fermi surface are at 300 K, without spin–orbit coupling. The plasma frequency is Drude's, unscreened. All electrons are taken to have one mean free path λ, which isn't calculated. Correlations that make electrons heavier are left out."], "values": {"plasma_frequency_eV": 6.61, "rms_fermi_velocity_1e5_m_per_s": 8.29, "resistivity_times_mean_free_path_1e-16_ohm_m2": 9.8, "lowest_plasma_frequency_eV": 6.35, "highest_plasma_frequency_eV": 6.73, "resistivity_times_mean_free_path_along_best_axis_1e-16_ohm_m2": 9.44, "resistivity_times_mean_free_path_along_worst_axis_1e-16_ohm_m2": 10.6}, "structure": {"cell": {"a": 4.531, "c": 8.3}, "sites": [["Ta", "1a", 0, 0, 0], ["Ta", "2d", "1/3", "2/3", 0.4423], ["W", "2c", 0, 0, 0.3339], ["W", "2d", "1/3", "2/3", 0.1108], ["Mo", "2d", "1/3", "2/3", 0.7814]], "relaxed_in": "r²SCAN", "starting_structure": "a calculated one from the Alexandria database"}, "ground_state": {"method": "r²SCAN", "program": "dft", "energy_above_hull_meV_per_atom": 70, "magnetic_order": "none"}, "notes_on_the_results": {"notes": ["The plasma frequency is 6.73 eV in the ab plane and 6.35 along c, with a root mean square of 6.61. On their own k-mesh, these sums have 0.40 states per eV and atom at the Fermi level.", "The resistivity times λ is 9.44 × 10⁻¹⁶ Ω m² in the ab plane and 10.6 along c, with a harmonic mean of 9.80."]}, "run_times": {"this_property": ["r²SCAN single point with band energies (9 atoms, 375 k-points, bands at 69 k-points): 18 s on 4 vCPUs (AMD EPYC).", "r²SCAN single point with band energies, 10 runs (9 atoms, 375 k-points): from 13 s (bands at 192 k-points) to 23 s (bands at 1,160 k-points) on 16 vCPUs (AMD EPYC), summing to 3.0 min.", "BoltzTraP2, band interpolation and Boltzmann transport, 4 runs (9 atoms): from 13 s (5 bands, 192 irreducible k-points) to 24 s (5 bands, 1,255 irreducible k-points) on 4 vCPUs (AMD EPYC), summing to 66 s.", "BoltzTraP2, band interpolation and Boltzmann transport (9 atoms, 6 bands, 3,480 irreducible k-points): 51 s on 32 vCPUs (AMD EPYC).", "Together these used 81 vCPU-minutes."]}}